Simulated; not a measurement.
{"formula": "CoNi2Rh", "space_group": "I4/mmm", "property": "magnetic ground state among collinear orders", "method": {"name": "r²SCAN", "program": "dft", "known_error": "On metals of V to Ni other than oxides and halides in our tests, it told rightly whether a magnet has a net moment or is an antiferromagnet in 82 of 96, made strong magnets' net moments 14% too large on average, and gave moments to 13 of 22 that have no magnetic order. Its competing phases and elements may have used any of our builds. Put on one zero, their energies agreed within 0.13 meV per atom in nine of ten, but about one magnetic run in fifty ended in another state."}, "notes": ["The moments are spins alone, and a site's is that within a sphere whose radius is about 0.4 of its atom's shortest bond.", "Moments that are too large can reverse the polarisation's sign, as they do in iron.", "r²SCAN puts the magnetic metals Cr, Fe and Co too low in energy beside many of their compounds, so one that has been made can seem unstable, most of all where that element is among its competing phases.", "In our tests r²SCAN made most magnetic metals' net moments too large, a few by over half. A weak moment can be several times too large, and even a large one may not be real."], "caution": "Some of these results are doubtful; see the notes after them.", "structure": {"cell": {"a": 3.558, "c": 7.344}, "sites": [["Co", "2a", 0, 0, 0], ["Ni", "4d", 0, 0.5, 0.25], ["Rh", "2b", 0, 0, 0.5]], "relaxed_in": "r²SCAN", "starting_structure": "a calculated one from the Alexandria database"}, "values": {"magnetic_order": "ferromagnetic", "kind_of_order_is_decided_in_this_method": true, "net_moment_μB_per_formula_unit": 4.57, "magnetisation_T": 1.15, "site_moments_μB": {"Co": 2.14, "Ni": 0.89, "Rh": 0.96}, "spin_polarisation_at_fermi_level_percent": -61, "list_of_orders": [{"order": "parallel spins", "energy_meV_per_magnetic_atom": 0}, {"order": "spins opposed in half of the Co–Rh pairs at 2.52 Å, half of the Ni–Ni pairs at 2.52 Å, 1/4 of the Co–Ni pairs at 2.56 Å and none of the Co–Rh pairs at 3.67 Å (0.4 μB on Ni and 0.2 μB on Rh)", "energy_meV_per_magnetic_atom": 148}, {"order": "spins opposed in none of the Co–Rh pairs at 2.52 Å, none of the Ni–Ni pairs at 2.52 Å, half of the Co–Ni pairs at 2.56 Å and all of the Co–Rh pairs at 3.67 Å (0.3 μB on Ni and 0.7 μB on Rh)", "energy_meV_per_magnetic_atom": 151}]}, "ground_state": {"method": "r²SCAN", "program": "dft", "energy_above_hull_meV_per_atom": 10}, "notes_on_the_results": {"notes": ["By their coarse meshes of k-points, the list's energies can be several meV off.", "The polarisation is averaged over about 0.1 eV, and is negative since it favours the minority spin.", "This is the lowest state found from 14 collinear starts. The list's distances and energies, per Co or Ni atom, are from rougher runs with fewer k-points, on the structure relaxed from parallel spins. With the two compared states relaxed and with the full k-points, the best other state (spins opposed in none of the Co–Rh pairs at 2.52 Å, all of Ni–Ni at 2.52 Å, half of Co–Ni at 2.56 Å and all of Co–Rh at 3.67 Å) lies 148 meV per Co or Ni atom higher. The list leaves out further states, from +154 up.", "The best other state has relaxed into a structure that differs from the ground state's by a strain of up to 2.9% and shifts of up to 0.03 Å. A start with parallel spins that is relaxed from there reaches no clearly lower form.", "The ground state leaves out spin–orbit coupling, which is strong on Rh, and can change or remove the moments, and with them the order and any gap."]}}